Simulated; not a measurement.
{"formula": "AgPtTeO6", "space_group": "C2/c", "property": "surface energy and band edges", "of": {"face": "(0 0 1)", "termination": "half a plane of Ag, with 3 O at 1.33 Å beneath it as cut"}, "method": {"name": "r²SCAN on a slab, with HSE06 for the band edges that are marked so", "program": "dft", "known_error": "Magnets with a gap are untested, and on ten faces of other crystals ionisation energies were on average 0.8 eV too low in r²SCAN and 0.4 eV off in HSE06, and up to 1.7 and 1.1 too low."}, "notes": ["The slab was started in the crystal's magnetic order, and no other was tried at the face.", "The band edges given are the crystal's own.", "The surface stress is rough: in our test on one face of a metal, it went from 0.8 to 1.9 N/m with the mesh and the thickness.", "The moments are sizes, for each element's outermost atoms, however deep those lie. Each is within a sphere whose radius is about 0.4 of its atom's shortest bond, so a change in that bond at the face changes the value by that alone.", "The cut leaves half of one plane on each side, and a face that ends in a whole plane can have very different values.", "The cut breaks 12.7 Ag–O (2.20 to 2.55 Å) bonds per nm², for the two new faces together.", "The slab's atoms weren't shaken in DFT, so any distortion that orders the orbitals at the face may have been missed. In our tests with a U on six faces whose ions have a choice of orbitals, shaking lowered two surface energies, by 12 and 23%.", "The slab is bare and stoichiometric. A learned potential (PET-OMat) chose its cut and starting positions, from which r²SCAN relaxed it, with its middle held. A reconstruction may have been missed.", "The values leave out spin–orbit coupling.", "The remaining notes are on the crystal's structure and ground state.", "r²SCAN can choose the wrong magnetic order, or give one to a crystal that really has none."], "caution": "Some of these results are doubtful; see the notes after them.", "structure": {"cell": {"a": 5.298, "b": 8.891, "c": 9.653, "beta": 95.99}, "sites": [["Ag", "4a", 0, 0, 0], ["Pt", "4e", 0, 0.3301, 0.25], ["Te", "4e", 0, 0.6638, 0.25], ["O", "8f", 0.118, 0.4991, 0.6407], ["O", "8f", 0.1608, 0.1855, 0.6392], ["O", "8f", 0.1728, 0.1797, 0.1353]], "relaxed_in": "r²SCAN", "starting_structure": "a calculated one from the Alexandria database", "slab": {"atoms": 108, "thickness_A": 28.8, "surface_cell": {"a": 5.3, "b": 8.89, "gamma": 90.0}}}, "values": {"surface_energy_J_per_m2": 0.53, "ionisation_energy_eV": 6.42, "electron_affinity_eV": 6.3, "ionisation_energy_hse06_eV": 7.04, "electron_affinity_hse06_eV": 5.76, "work_function_eV": 6.35, "gap_at_face_eV": 0.0, "tensile_surface_stress_averaged_over_directions_N_per_m": -0.6, "outer_atoms_move_out_from_slab_middle_A": {"Ag": -0.36}, "moment_within_spheres_of_topmost_atoms_μB": {"Ag": 0.0}, "their_moment_within_spheres_in_the_crystal_μB": {"Ag": 0.37}}, "ground_state": {"method": "r²SCAN", "program": "dft", "energy_above_hull_meV_per_atom": 0, "magnetic_order": "antiferromagnetic"}, "notes_on_the_results": {"notes": ["The slab has no gap. That may be because its faces have states of their own, but also because its d or f electrons have filled other orbitals than in the crystal, so all its values are doubtful.", "HSE06 was run on a mesh that is coarse for a slab with no gap, so its band edges are less sure.", "Another cut of this face gives 0.61 J/m², as the mean of its two sides.", "The remaining notes are on the crystal's structure and ground state.", "The crystal's relaxation began in space group P-31c with 18 atoms in the primitive cell, and didn't keep that symmetry.", "Without a U, the gap in r²SCAN of a compound with moments on an open d shell can be several times too narrow."]}, "run_times": {"this_property": ["The learned potential PET-OMat, first guess at the structure, which DFT may not use (18 atoms): 12 s on 4 vCPUs (AMD EPYC).", "The learned potential PET-OMat, screening and relaxations of candidate slabs, 4 runs: from 1.7 min (at most 96 atoms, 1 face) to 10 min (at most 96 atoms, 14 faces) on 16 vCPUs (AMD EPYC), summing to 18 min.", "r²SCAN single point, 19 runs (spin-polarised): from 20 s (18 atoms, 144 k-points) to 11 min (108 atoms, 77 k-points, cell with vacuum) on 16 vCPUs, summing to 75 min.", "r²SCAN relaxation in a fixed cell, 12 runs (spin-polarised, cell with vacuum): from 1.8 min (36 atoms, 25 k-points, 6 steps) to 10 min (90 atoms, 28 k-points, 7 steps) on 16 vCPUs, summing to 53 min.", "r²SCAN single point with band energies, 3 runs (spin-polarised): from 14 s (18 atoms, 108 k-points, bands at 1 k-point) to 14 min (54 atoms, 121 k-points, bands at 38 k-points, cell with vacuum) on 16 vCPUs, summing to 23 min.", "r²SCAN single point with band energies (18 atoms, 32 k-points, bands at 1 k-point, spin-polarised): 20 s on 4 vCPUs (AMD EPYC).", "HSE06 single point with band energies (18 atoms, 32 k-points, bands at 5 k-points, spin-polarised): 62 s on 16 vCPUs (Intel Xeon).", "HSE06 single point, 3 runs (spin-polarised, cell with vacuum): from 4.8 min (36 atoms, 16 k-points) to 19 min (72 atoms, 8 k-points) on 16 vCPUs (AMD EPYC), summing to 38 min.", "HSE06 single point (72 atoms, 12 k-points, spin-polarised, cell with vacuum): 11 min on 32 vCPUs (Intel Xeon).", "Together these used 61 vCPU-hours.", "These runs were for 4 cuts of its faces together."]}}